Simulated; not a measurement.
{"formula": "SnP2Se6", "space_group": "R3", "property": "spin–orbit splittings at the band edges", "method": {"name": "r²SCAN with spin–orbit coupling", "program": "dft", "known_error": "In our tests on 11 semiconductors with no atom heavier than tellurium, r²SCAN's split-off energies were typically 5% under the measured ones (in Carrier and Wei, arXiv:cond-mat/0403409), while its gaps are usually too narrow, and its spin splittings have had only one test against measurement (Sakano et al., arXiv:1205.3005)."}, "notes": ["The bands, and so the gap, were made self-consistent with spin–orbit coupling, with no atom moved.", "Coordinates of k are in the reciprocal axes of the conventional cell."], "caution": "The crystal's structure or ground state is in some doubt; see the notes after the results.", "values": {"r²SCAN_gap_without_the_coupling_eV": 0.91, "r²SCAN_gap_with_the_coupling_eV": 0.9, "valence_top_at": "near k = (0.33, 0.33, 0.5)", "conduction_bottom_at": "Γ", "valence_spin_splitting_meV": 32, "conduction_spin_splitting_meV": 0, "conduction_spin_splitting_coefficient_α_eV_Å": 0.2}, "structure": {"cell": {"a": 6.359, "c": 20.079}, "sites": [["Sn", "3a", 0, 0, 0], ["P", "3a", 0, 0, 0.2758], ["P", "3a", 0, 0, 0.3876], ["Se", "9b", 0.0018, 0.6614, 0.5796], ["Se", "9b", 0.0036, 0.3362, 0.0852]], "relaxed_in": "r²SCAN+rVV10", "starting_structure": "a calculated one, made by putting other elements into a structure from the Materials Project or the Crystallography Open Database and relaxing it with the learned potential PET-OMat"}, "ground_state": {"method": "r²SCAN+rVV10", "program": "dft", "energy_above_hull_meV_per_atom": 0, "magnetic_order": "none"}, "notes_on_the_results": {"notes": ["Without the coupling, neither edge is a threefold level that lies clear of the other bands, so no split-off energy is given.", "Spins at the valence edge: the band's two branches lie 32 meV apart. The edge is a valley away from the k-points at which time reversal makes them meet, so it has no linear coefficient. Of such points the band comes nearest to the edge at Γ, 168 meV lower, near which its branches part by 2αk, with α of 0.07 eV Å along [0 0 1] and next to nothing across it.", "Spins at the conduction edge: the band's two branches lie within 1 meV of each other. Near Γ they part by 2αk, with a linear coefficient α of 0.20 eV Å across [0 0 1] and 0.10 along it. The spins mix Rashba's pattern with a radial one. Their component along any one axis makes up at most 45% of their squared length, with each direction of k weighted by its splitting squared. Rashba's pattern makes up 19% of the spins' squared length, with the same weights.", "The remaining notes are on the crystal's structure and ground state.", "At its size, the gap in r²SCAN+rVV10 is typically 20 to 40% too narrow, by our tests, and can be under half the real one."]}, "run_times": {"this_property": ["r²SCAN single point, 2 runs (9 atoms): 10 s (50 k-points) and 21 s (196 k-points) on 4 vCPUs (AMD EPYC).", "r²SCAN single point with band energies (9 atoms, 100 k-points, bands at 113 k-points): 12 s on 16 vCPUs (AMD EPYC).", "r²SCAN single point with band energies (9 atoms, 100 k-points, bands at 19 k-points): 15 s on 4 vCPUs (AMD EPYC).", "r²SCAN+SOC single point with band energies (9 atoms, 81 k-points, with a search for the band edges over many further k-points): 33 s on 16 vCPUs (AMD EPYC).", "Together these used 15 vCPU-minutes."]}}